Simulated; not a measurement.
{"formula": "Ba4GeBr3", "space_group": "P2/c", "property": "band gap", "method": {"name": "HSE06, without phonons or spin–orbit coupling", "program": "dft", "known_error": "In our tests HSE06 closed several narrow gaps, of up to 0.3 eV, and an optical one of 0.75 eV. A zero can also be false where the real crystal has a lower symmetry."}, "notes": ["The calculation keeps the crystal's symmetry, so it could miss a gap that needs orbitals or charges to order, or atoms to pair."], "values": {"band_gap_eV": 0.0}, "structure": {"cell": {"a": 8.135, "b": 9.47, "c": 8.254, "beta": 109.37}, "sites": [["Ba", "4g", 0.2338, 0.1119, 0.0018], ["Ba", "4g", 0.239, 0.367, 0.4862], ["Ge", "2e", 0, 0.136, 0.25], ["Br", "2e", 0, 0.6262, 0.25], ["Br", "2f", 0.5, 0.3781, 0.25], ["Br", "2f", 0.5, 0.864, 0.25]], "relaxed_in": "r²SCAN+rVV10", "starting_structure": "a calculated one from the Alexandria database"}, "ground_state": {"method": "r²SCAN+rVV10", "program": "dft", "energy_above_hull_meV_per_atom": 0, "band_gap_eV": 0.0, "magnetic_order": "none"}, "run_times": {"this_property": ["HSE06 single point with band energies (16 atoms, 24 k-points, bands at 9 k-points): 23 s on 32 vCPUs (AMD EPYC)."]}}